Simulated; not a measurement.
{"formula": "PrNdGeI2", "space_group": "P3m1", "property": "refractive index and optical absorption", "method": {"name": "r²SCAN+rVV10 by independent particles, moved to HSE06's gap, without excitons, local fields, phonons or spin–orbit coupling", "program": "our DFT code", "known_error": "We have no test with 4f electrons held in the core, and in our tests on 54 other crystals with direct gaps over 1.2 eV, it missed the refractive index measured below the gap by 3% on average."}, "notes": ["The remaining notes are on the crystal's structure and ground state.", "Pr and Nd are calculated as trivalent, with their 4f electrons held in the core, so those moments and levels are left out. Their PAW files are pslibrary's, regenerated with an added f projector that was set by agreement with VASP.", "Nd is really divalent in salts such as its diiodide, but is held trivalent here. So this crystal may really lie above a mixture that holds Nd²⁺."], "caution": "Some of these results are doubtful; see the notes after them.", "structure": {"cell": {"a": 4.367, "c": 10.814}, "sites": [["Pr", "1a", 0, 0, 0], ["Nd", "1b", "1/3", "2/3", 0.3043], ["Ge", "1c", "2/3", "1/3", 0.1534], ["I", "1a", 0, 0, 0.4923], ["I", "1b", "1/3", "2/3", 0.809]], "relaxed_in": "r²SCAN+rVV10", "starting_structure": "a calculated one from the Open Quantum Materials Database"}, "values": {"refractive_index_at_long_wavelengths": 3.67, "electronic_permittivity": 13.5, "refractive_index_at_589_nm": 2.15, "refractive_index_at_589_nm_by_polarisation": {"across c": 1.73, "along c": 2.98}, "birefringence_at_long_wavelengths": 1.123, "birefringence_at_589_nm": 1.253, "abbe_number": null, "onset_of_direct_absorption_at_1_per_μm_eV": 0.69, "onset_above_band_gap_eV": 0.27, "onset_of_direct_absorption_at_10_per_μm_eV": 0.73, "direct_absorption_at_589_nm_per_μm": 31, "efficiency_of_an_ideal_solar_cell_0.5_μm_thick_by_direct_absorption_percent": 9.3}, "ground_state": {"method": "r²SCAN+rVV10", "program": "our DFT code", "energy_above_hull_meV_per_atom": 2, "magnetic_order_without_4f_moments": "none"}, "notes_on_the_results": {"notes": ["Every transition is moved up by 0.20 eV, which makes the least direct gap 0.69 eV, as in HSE06. The band gap in HSE06 is 0.41 eV, and without phonons nothing is absorbed between the two.", "The transition across r²SCAN+rVV10's least direct gap, at M, is allowed: its Kane energy 2|p|²/m is 1.20 eV, as a mean over polarisations (1.8 across c and 0.00 along c).", "Some polarisation reaches 1 per μm at 0.69 eV, and at 1.08 eV all of them do, a spread of 0.39 eV. By axis, it is first reached at 0.69 eV across c and 1.08 eV along c.", "Up to 8 eV, the mean ε₂, smoothed by 0.1 eV, has peaks of 14 at 0.8 eV, 7.2 at 2.0 eV, 8.5 at 4.1 eV and 10 at 6.0 eV.", "Light of 589 nm lies above the direct gap, so the index there is the real part of a complex one, which we haven't tested and which can change fast with the wavelength. The mean index doesn't rise from 656 nm to 486, where it is 2.93 and 2.18, so it has no Abbe number.", "Sunlight (AM1.5G) offers 66.9 mA/cm² above the band gap of 0.41 eV, of which a film 500 nm thick on a mirror, with no reflection at its front, absorbs 61.0 by direct transitions. With only the radiative loss of a perfect absorber with that gap, a film's efficiency would be 9.3%.", "Local fields would lower the index and the absorption most for light polarised perpendicular to its layers. In our tests on four layered semiconductors, that index less the one within the layers was 0.2 to 0.6 too high, so a large birefringence may be half the real one, and a small one many times too small or of the wrong sign. If p, d or f levels of I form a band edge, spin–orbit coupling mixes them, which can shrink the spread between polarisations. The 4f electrons of Pr and Nd are held in the core, so every transition from or to them is missing, and the real crystal can absorb light below these onsets.", "Where absorption is strong near so narrow a direct gap, a small error in that gap changes the index greatly, even at long wavelengths. So the index, the permittivity and any birefringence may be far off.", "Spin–orbit coupling, which is left out, may take much of so narrow a gap or invert it, which would make this spectrum's edge false.", "The onsets share the error of HSE06's gap. We have no test on a narrow gap among heavy atoms with 4f electrons in the core, and in our tests on 56 compounds of Tl, Pb or Bi, HSE06 without spin–orbit coupling missed the measured gap by 0.5 eV on average, and was usually too wide.", "The remaining notes are on the crystal's structure and ground state.", "A further run in VASP shows that spin–orbit coupling may open, close or invert a gap in the ground state.", "In r²SCAN+rVV10, a gap as narrow as this crystal's is often half the real one, or less."]}, "run_times": {"this_property": ["Our DFT code, HSE06 single point (5 atoms, 72 k-points): 24 s on 16 vCPUs (Intel Xeon).", "Our DFT code, HSE06 single point with band energies (5 atoms, 72 k-points, bands at 5 k-points): 69 s on 16 vCPUs (Intel Xeon).", "Our DFT code, r²SCAN+rVV10 single point with independent-particle optics (5 atoms, 243 k-points, 76 bands, k·p interpolation between the k-points): 63 s on 4 vCPUs (Intel Xeon).", "Our DFT code, r²SCAN+rVV10 single point with independent-particle optics (5 atoms, 243 k-points, 1 k-point for the optics, 18 empty bands): 42 s on 4 vCPUs (Intel Xeon).", "Together these used 32 vCPU-minutes."]}}